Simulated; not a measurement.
{"formula": "Si3N4", "crystal": "β-Si3N4", "space_group": "P6_3/m", "property": "how much a point defect lowers the lattice thermal conductivity", "of": {"defect": "Al on Si's site", "site": "6h (0.1754, 0.406, 0.25)", "charge": 0, "unpaired_electrons": 1, "guest's_distance_from_that_site_in_r²SCAN_Å": 0.06, "masses_amu": {"Al": 27.0, "Si": 28.1}, "1e20_per_cm3_as_percent_of_the_atoms": 0.1}, "series": ["Defects on Si's site in β-Si3N4, at a charge of 0, as scatterers of heat", "Al on Si's site in β-Si3N4, at each charge, as a scatterer of heat", "Al on Si's site in different crystals, at a charge of 0, as a scatterer of heat"], "method": {"programs": "VASP 6.6.1 for the forces, phono3py 4.13 for three-phonon scattering and the Boltzmann equation, FourPhonon 1.3 for four-phonon scattering, and our own scripts for the sum over the three lowest branches, isotope scattering (by Tamura's formula), relaxations, force constants and T-matrix", "steps": ["The defect's spin and starting structure were taken from a separate search of ours in VASP, among several structures. By that search's energies in r²SCAN, set against HSE06's band edges, this is its stable charge for Fermi levels from 0 to 0.87 eV above the valence-band top, in a gap of 5.77 eV.", "It was relaxed in r²SCAN in supercells of 84 and 210 sites, and from r²SCAN's structure in HSE06 and in PBEsol in 84, each at that method's own lattice constants, with its spin held. Its distances and stretching constants are given for the large supercell in r²SCAN, and for the small one in the other two. ", "In each of those, force constants were calculated for the guest and its first neighbours, and for any far-moved or spin-bearing atoms and their neighbours, by moves of ±0.02 Å, with symmetry used for equivalent atoms. In r²SCAN's small supercell that was done for the nearest 17 atoms, out to about the second neighbours, and every method takes the outer ones' part from there. HSE06 and PBEsol take the change from the small supercell to the large one from r²SCAN. Further out, to about 9 Å, the change in the force constants comes from the defect's strain and the pure crystal's third-order constants.", "Each phonon's rate of scattering is the T-matrix's, which holds to all orders for one defect in an endless crystal (after Mingo and others, 2010). It's averaged over the defect's orientations, multiplied by the concentration, and added to the phonon's other rates. A rate that is given for a frequency is a weighted mean over the phonons within about 12% of it, each scaled to it as the fourth power (or within about 20% and as the square, for the pure crystal's). So near a sharp resonance it can be far from the rate at that very frequency. Mass and bonds interfere, so their separate parts don't add up to the whole. A resonance here is a frequency at which one scattering channel's phase shift rises through an odd multiple of π/2, where that channel scatters as strongly as it can. It may be sharp or very broad, and is counted only if the shift goes on by at least 0.1π before it falls back. The shifts are found with the crystal's spectrum smoothed over about 0.2% of its highest frequency, so a resonance that needs a sharper feature of that spectrum, such as a flat band's edge, isn't counted. In 200 tests on coarser grids of frequencies and wavevectors, 96% gave the same result within 3%. In the others the lowest resonance moved by up to 60%, or was found on only one grid.", "The pure crystal was relaxed in each method, at 0 K and with no thermal expansion. HSE06's was relaxed in r²SCAN with the hybrid's change in the forces and stress added, as found in a supercell of 84 atoms.", "Its harmonic force constants come from moving each atom by ±0.02 Å, in r²SCAN in a supercell of 210 atoms. HSE06's and PBEsol's are those, plus the method's own difference from r²SCAN in 84 atoms. Each supercell has one k-point, away from Γ, and a cutoff of 420 eV. The dipoles' long-range part has VASP's Born charges in PBEsol, and the electronic permittivity in r²SCAN from our DFT code. It's multiplied by 1.01 in HSE06 and 0.93 in PBEsol, as fitted to their distant force constants.", "Its third- and fourth-order constants were fitted to the forces in small, randomly shaken supercells, in r²SCAN and in PBEsol. HSE06 has no fit of its own. It takes r²SCAN's, with the third order multiplied by 1.01, the ratio of the two methods' cubic forces in one shaken supercell.", "The conductivity is the lattice's alone, with three-phonon, four-phonon and natural isotope scattering, and is a mean over directions unless one is named. Relaxation times were summed over a mesh of 1,701 wavevectors, except in the three lowest branches, which our own script summed over 6,000 distinct ones that crowd towards Γ. There the three- and four-phonon rates are interpolated, with the three-phonon ones near Γ calculated on meshes two and four times as fine. For longer waves than were calculated, both are taken to fall as the square of the frequency. What the full solution of the Boltzmann equation adds to the relaxation times' result was taken from a mesh of 275 wavevectors, and the tunnelling between branches was added."], "known_error": "This method missed our pass mark against measurements at 300 K. For 11 impurities that give few free carriers, r²SCAN's added thermal resistivity is typically off by a factor of 1.6, either way, where the mark was 1.5. The worst three are off by 2.5 to 3, and the conductivity itself typically by 22%. Of 21 pairs of their samples that differ clearly, 15 are in the right order. A twelfth impurity gave no result. The change in the force constants is cut off beyond the nearest atoms, in every method alike. Against r²SCAN's own forces for a frozen sound wave, on ten dopants, that put the bonds' part of the scattering off by about 10% in the middle of the acoustic band, and by a typical factor of 1.5 (2.7 at worst) at the lowest frequencies tested, either way. Against published calculations of 12 defects, r²SCAN's added resistivity is within 40% for nine. For three shallow dopants it's about two to four times smaller than theirs, which we haven't explained."}, "results": {"r²SCAN": {"mean_conductivity_at_300_K_W_per_m_K": {"pure": 208, "1e17 per cm³": 208, "1e18 per cm³": 206, "1e19 per cm³": 191, "1e20 per cm³": 127, "1e21 per cm³": 54.5}, "defects_per_cm3_that_lower_it_by": {"a tenth": 1.2e+19, "half": 1.9e+20}, "with_1e20_defects_per_cm3": {"fall_at_300_K_percent": 39, "added_thermal_resistivity_at_300_K_m_K_per_kW": 3.0, "conductivity_at_300_K_with_part_of_the_scattering_W_per_m_K": {"the change of mass alone": 208, "the change of the bonds alone": 126}, "other_conductivities_W_per_m_K": {"across c, at 300 K": {"pure": 143, "with_defects": 94.8}, "along c, at 300 K": {"pure": 337, "with_defects": 192}, "at 200 K": {"pure": 395, "with_defects": 195}, "at 400 K": {"pure": 137, "with_defects": 94.9}, "at 600 K": {"pure": 80.8, "with_defects": 63.4}, "with boundaries that limit free paths to 20 nm, at 300 K": {"pure": 25.1, "with_defects": 19.7}, "with boundaries that limit free paths to 100 nm, at 300 K": {"pure": 66.8, "with_defects": 42.2}, "with boundaries that limit free paths to 1000 nm, at 300 K": {"pure": 143, "with_defects": 80.3}}, "below_which_half_of_the_heat_is_carried_by_relaxation_times_at_300_K": {"frequency_THz": {"pure": 5.0}, "free_path_nm": {"pure": 260}}, "mean_scattering_rates_of_phonons_at_300_K_per_ns": {"2 THz": {"by_the_defects": 0.65, "by_their_mass_alone": 0.0002, "by_their_bonds_alone": 0.65, "in_the_pure_crystal": 5.8}, "3 THz": {"by_the_defects": 6.6, "by_their_mass_alone": 0.0014, "by_their_bonds_alone": 6.7, "in_the_pure_crystal": 13}, "4 THz": {"by_the_defects": 9.9, "by_their_mass_alone": 0.0034, "by_their_bonds_alone": 10, "in_the_pure_crystal": 17}, "6 THz": {"by_the_defects": 64, "by_their_mass_alone": 0.023, "by_their_bonds_alone": 66, "in_the_pure_crystal": 37}, "8 THz": {"by_the_defects": 120, "by_their_mass_alone": 0.086, "by_their_bonds_alone": 120, "in_the_pure_crystal": 52}, "12 THz": {"by_the_defects": 100, "by_their_mass_alone": 0.12, "by_their_bonds_alone": 100, "in_the_pure_crystal": 86}}}, "lowest_resonance": {"frequency_THz": 10}, "the_guest's_neighbours": [{"to": "3 N", "distance_Å": 1.82, "stretching_constant_eV_per_Å2": 14.0}, {"to": "1 N", "distance_Å": 1.88, "stretching_constant_eV_per_Å2": 11.1}], "Si's_neighbours_in_the_pure_crystal": [{"to": "4 N", "distance_Å": 1.73, "stretching_constant_eV_per_Å2": 15.8}], "principal_stiffnesses_against_moving_that_atom_alone_eV_per_Å2": {"Al": [18.0, 27.6, 30.8], "Si in the pure crystal": [33.6, 36.5, 38.8]}}, "HSE06": {"mean_conductivity_at_300_K_W_per_m_K": {"pure": 207, "1e17 per cm³": 207, "1e18 per cm³": 205, "1e19 per cm³": 189, "1e20 per cm³": 125, "1e21 per cm³": 54.2}, "defects_per_cm3_that_lower_it_by": {"a tenth": 1.2e+19, "half": 1.8e+20}, "with_1e20_defects_per_cm3": {"fall_at_300_K_percent": 39, "added_thermal_resistivity_at_300_K_m_K_per_kW": 3.1, "conductivity_at_300_K_with_part_of_the_scattering_W_per_m_K": {"the change of mass alone": 207, "the change of the bonds alone": 124}, "other_conductivities_W_per_m_K": {"across c, at 300 K": {"pure": 143, "with_defects": 95.6}, "along c, at 300 K": {"pure": 336, "with_defects": 185}, "at 200 K": {"pure": 391, "with_defects": 191}, "at 400 K": {"pure": 137, "with_defects": 94.0}, "at 600 K": {"pure": 81.0, "with_defects": 63.0}, "with boundaries that limit free paths to 20 nm, at 300 K": {"pure": 25.3, "with_defects": 19.7}, "with boundaries that limit free paths to 100 nm, at 300 K": {"pure": 67.2, "with_defects": 42.0}, "with boundaries that limit free paths to 1000 nm, at 300 K": {"pure": 143, "with_defects": 79.3}}, "below_which_half_of_the_heat_is_carried_by_relaxation_times_at_300_K": {"frequency_THz": {"pure": 5.0}, "free_path_nm": {"pure": 260}}, "mean_scattering_rates_of_phonons_at_300_K_per_ns": {"2 THz": {"by_the_defects": 0.58, "by_their_mass_alone": 0.0002, "by_their_bonds_alone": 0.58, "in_the_pure_crystal": 6.0}, "3 THz": {"by_the_defects": 5.6, "by_their_mass_alone": 0.0014, "by_their_bonds_alone": 5.7, "in_the_pure_crystal": 13}, "4 THz": {"by_the_defects": 9.9, "by_their_mass_alone": 0.0034, "by_their_bonds_alone": 10, "in_the_pure_crystal": 17}, "6 THz": {"by_the_defects": 76, "by_their_mass_alone": 0.023, "by_their_bonds_alone": 79, "in_the_pure_crystal": 37}, "8 THz": {"by_the_defects": 130, "by_their_mass_alone": 0.086, "by_their_bonds_alone": 130, "in_the_pure_crystal": 53}, "12 THz": {"by_the_defects": 110, "by_their_mass_alone": 0.12, "by_their_bonds_alone": 110, "in_the_pure_crystal": 86}}}, "lowest_resonance": {"frequency_THz": 7.1}, "the_guest's_neighbours": [{"to": "3 N", "distance_Å": 1.81, "stretching_constant_eV_per_Å2": 14.4}, {"to": "1 N", "distance_Å": 1.9, "stretching_constant_eV_per_Å2": 9.6}], "Si's_neighbours_in_the_pure_crystal": [{"to": "4 N", "distance_Å": 1.73, "stretching_constant_eV_per_Å2": 16.1}], "principal_stiffnesses_against_moving_that_atom_alone_eV_per_Å2": {"Al": [17.8, 27.7, 31.2], "Si in the pure crystal": [33.9, 37.0, 39.3]}}, "PBEsol": {"no_result": "Relaxed in PBEsol, in the small supercell, its highest filled level lies only 0.08 eV below the lowest empty one of that spin. Its vibrations would then mix those levels, which force constants don't describe."}}, "agreement": "At 300 K, 1e20 of these defects per cm³ lower the mean conductivity by 39% in r²SCAN and 39% in HSE06. So the methods agree closely on the added resistivity, whose largest value is 1.03 times the smallest. Beside that of the Si that it replaces, the guest's mean stiffness is 30% lower in r²SCAN and 30% lower in HSE06. In r²SCAN and HSE06 the change of the bonds alone scatters more than that of mass. The lowest resonance is at 10 THz in r²SCAN and 7.1 THz in HSE06.", "structure": {"host": {"cell_in_Å": {"r²SCAN": {"a": 7.605, "c": 2.906}, "HSE06": {"a": 7.598, "c": 2.902}, "PBEsol": {"a": 7.626, "c": 2.911}}, "sites_in_r²SCAN": [["Si", "6h", 0.1754, 0.406, 0.25], ["N", "2c", 0.3333, 0.6667, 0.25], ["N", "6h", 0.3303, 0.299, 0.25]], "starting_structure": "a measured one from the Crystallography Open Database"}, "the_guest's_place_in_r²SCAN_as_fractions_of_the_cell": [0.168, 0.398, 0.25], "nearby_atoms_in_r²SCAN_in_Å_from_the_guest_with_x_along_a_and_y_in_the_plane_of_a_and_b": [["Al", 0.0, 0.0, 0.0], ["N", 1.68, -0.68, 0.0], ["N", -0.85, -0.46, 1.54], ["N", -0.85, -0.46, -1.54], ["N", 0.25, 1.86, 0.0], ["Si", 0.01, 0.02, -2.91], ["Si", 0.01, 0.02, 2.91], ["Si", -2.2, -1.47, 1.47], ["Si", -2.2, -1.47, -1.47], ["Si", 2.46, -1.11, 1.44], ["Si", 2.46, -1.11, -1.44], ["Si", -1.19, 2.85, 0.0], ["Si", 1.87, 2.5, 0.0], ["N", -2.55, 1.79, 0.0], ["N", -2.18, -2.41, 0.0], ["N", 0.23, 1.77, -2.85], ["N", 0.23, 1.77, 2.85]]}, "notes": {"on all the methods": ["These values are for this defect alone, spread at random, with no clusters or precipitates. The higher concentrations may be far more than the crystal can dissolve.", "Scattering by the defect's spin, or by its hopping between equivalent distortions, is left out.", "In r²SCAN the defect has less symmetry in the small supercell than in the large one. So where HSE06 and PBEsol split neighbours or stiffnesses that are alike in r²SCAN, that's probably their small supercell's doing.", "Spin–orbit coupling is left out.", "In r²SCAN, the added resistivity at 1e20 per cm³ changes by 0.91% without the finest mesh of wavevectors, by relaxation times, and by 12% if the second neighbours' own force constants come from the strain alone.", "Our conductivity of pure β-Si3N4 is about twice the measured one in r²SCAN and HSE06, and 1.5 times in PBEsol. Li and others (1999) found 69 W/(m K) across c and 180 along it, in single grains of a ceramic, and Tatsumi, Togo and Tanaka (arXiv:1612.08480), who quote that, calculated nearly the same. We haven't explained the gap, though fresh force constants in PBEsol gave our own value again within 5%. So our conductivities, and the shares by which defects lower them, may be much too high.", "The pure crystal's own force constants and scattering rates were calculated once beforehand, in 600 core-hours, which the runs below leave out."], "on r²SCAN": ["Its highest filled level lies only 0.19 eV below the lowest empty one of that spin. The force constants are sensitive to that gap, and phonons may also scatter by exciting the electrons, which is left out."]}, "run_times": ["r²SCAN relaxation in VASP (84 atoms): 552 s on 16 vCPUs (AMD EPYC).", "r²SCAN force constants in VASP, 6 runs (84 atoms): 732 to 2,294 s each on 16 vCPUs (AMD EPYC, Intel Xeon).", "the change in the force constants, and the supercell's stability, 3 runs: 2 to 3 s each on 4 vCPUs (AMD EPYC).", "r²SCAN relaxation in VASP (210 atoms): 1,705 s on 32 vCPUs (Intel Xeon).", "r²SCAN force constants in VASP, 6 runs (210 atoms): 2,219 to 4,877 s each on 32 vCPUs (AMD EPYC, Intel Xeon).", "the T-matrix, and the Boltzmann equation in phono3py, 2 runs: 164 to 180 s each on 16 vCPUs (AMD EPYC).", "the scattering's phase shifts, for any resonances, 2 runs: 58 to 60 s each on 16 vCPUs (AMD EPYC).", "HSE06 relaxation in VASP (84 atoms): 741 s on 32 vCPUs (Intel Xeon).", "HSE06 single point, with the orbitals' phases, in VASP (84 atoms): 351 s on 32 vCPUs (Intel Xeon).", "HSE06 force constants in VASP, 4 runs (84 atoms): 915 to 3,107 s each on 32 vCPUs (AMD EPYC, Intel Xeon).", "PBEsol relaxation in VASP (84 atoms): 430 s on 16 vCPUs (Intel Xeon)."]}